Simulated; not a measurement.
{"formula": "FrNa5P2", "space_group": "Immm", "property": "relaxed structure and formation energy", "method": {"name": "r²SCAN+rVV10", "program": "dft", "known_error": "On compounds with a large volume per atom in our tests, it missed measured formation enthalpies by 0.06 eV per atom and volumes by 1.7% on average."}, "notes": ["A learned potential took the relaxation's first steps, and DFT finished it. No distortion of lower symmetry was looked for, except any that an order of spins or orbitals brings, so the crystal may be unstable against one.", "The values with spin–orbit coupling rest on a further run, with no atom moved. All the others leave it out.", "The hull is built from a list of measured and predicted phases of these elements, in the same method. Most of those were relaxed by a learned potential and then loosely by DFT, which in a few left the potential's cell as it was.", "A label such as Na1 counts that element's sites, in the structure's order.", "Our list of phases has no other structure of this formula, so none was compared.", "Nearly all the compounds of Fr from which the hull is built are copies of like elements' compounds, so a missing competing phase is likelier than usual.", "Francium has no stable isotope, so this crystal is radioactive."], "caution": "Some of these results are doubtful; see the notes after them.", "structure": {"cell": {"a": 4.918, "b": 8.589, "c": 11.739}, "sites": [["Fr", "2a", 0, 0, 0], ["Na", "2d", 0.5, 0, 0.5], ["Na", "8l", 0, 0.1774, 0.3024], ["P", "4j", 0.5, 0, 0.2666]], "relaxed_in": "r²SCAN+rVV10", "before_relaxation": {"source": "a guess, made by putting other elements into another crystal's structure, with its cell estimated from like compounds, by learned potentials and a fit to DFT's volumes", "space_group": "Immm", "cell": {"a": 4.967, "b": 8.739, "c": 11.775}, "sites": [["Fr", "2a", 0, 0, 0], ["Na", "2d", 0.5, 0, 0.5], ["Na", "8l", 0, 0.1758, 0.2983], ["P", "4j", 0.5, 0, 0.2655]]}}, "values": {"formation_energy_eV_per_atom": -0.403, "energy_above_hull_meV_per_atom": 30, "band_gap_eV": 0.27, "gap_is_direct": true, "least_direct_gap_eV": 0.27, "density_g_per_cm3": 2.68, "volume_Å3_per_atom": 30.99, "magnetic_order": "none", "formation_energy_with_spin_orbit_eV_per_atom": -0.405, "band_gap_with_spin_orbit_eV": 0.27, "least_direct_gap_with_spin_orbit_eV": 0.27, "dimensions_of_bonding": 3, "is_polar": false, "nearest_neighbours_Å": {"Na–P": 2.74, "Fr–Na": 3.86}, "neighbours": {"Fr": "14 Na (4 at 3.86, 2 at 4.29 and 8 at 4.37 Å), 4 P at 3.98 Å and 2 Fr at 4.92 Å", "Na1": "2 P at 2.74 Å (180° apart), 8 Na at 3.71 Å and 2 Fr at 4.29 Å", "Na2": "3 P (1 at 2.89 and 2 at 2.92 Å), 5 Na (2 at 3.02, 1 at 3.05 and 2 at 3.71 Å) and 3 Fr (1 at 3.86 and 2 at 4.37 Å)", "P": "7 Na (1 at 2.74, 2 at 2.89 and 4 at 2.92 Å) and 2 Fr at 3.98 Å"}, "lowest_mixture_of_other_formulas": [{"formula": "Na3P", "space_group": "P6_3/mmc", "share_of_atoms": 0.833, "formation_energy_eV_per_atom": -0.464, "structure_is_from": "the Materials Project"}, {"formula": "Fr4P3", "space_group": "Cmcm", "share_of_atoms": 0.097, "formation_energy_eV_per_atom": -0.473, "structure_is_by_analogy": true}, {"formula": "Fr", "share_of_atoms": 0.069}], "energy_above_that_mixture_meV_per_atom": 30}, "notes_on_the_results": {"notes": ["With a gap as narrow as this crystal's, r²SCAN+rVV10 can put the wrong valley lowest, as it does in Ge.", "Through its 2 P, Na1 shares corners with 12 Na (Na–P–Na 82 to 106°). Through its 3 P, Na2 shares edges with 3 Na, and corners with 12 Na (Na–P–Na 82 to 163°). That count leaves out Fr.", "The formation energy is relative to bcc Fr (a calculated form, as the solid has never been made), bcc Na and black P (measured enthalpies usually start from red P or else from white P, which lies higher).", "The relaxed crystal is itself among the listed phases, one built by analogy with a form of CsNa₅P₂.", "No moments survive from a start with parallel spins.", "The band gap is direct, at Γ.", "Spin–orbit coupling changes the gap by at most a third, and on average narrows the direct gaps by under a third of the least one, so the bands are taken not to be inverted by it.", "In r²SCAN+rVV10, a gap as narrow as this crystal's is often half the real one, or less."]}, "run_times": {"relaxation_and_ground_state": ["The learned potential PET-MAD, first guess at the structure, which DFT may not use (8 atoms): 10 s on 4 vCPUs (Intel Xeon).", "r²SCAN+rVV10 single point, 5 runs (8 atoms): from 12 s (45 k-points, light settings) to 68 s (45 k-points, spin-polarised) on 4 vCPUs (Intel Xeon), summing to 2.8 min.", "r²SCAN+rVV10 relaxation (8 atoms, 80 k-points, 5 steps): 35 s on 16 vCPUs (Intel Xeon).", "r²SCAN+rVV10 single point with band energies (8 atoms, 128 k-points, bands at 117 k-points): 17 s on 16 vCPUs (Intel Xeon).", "r²SCAN+rVV10 single point with band energies (8 atoms, 128 k-points, bands at 11 k-points): 30 s on 4 vCPUs (Intel Xeon).", "r²SCAN+rVV10+SOC single point with band energies, 2 runs (8 atoms, 45 k-points): 19 s (bands at 12 k-points) and 1.7 min (with a search for the band edges over many further k-points) on 16 vCPUs (Intel Xeon).", "Together these used 60 vCPU-minutes."]}}